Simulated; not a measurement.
{"formula": "NdRuSi2", "space_group": "P2_1/m", "property": "plasma frequency and Fermi velocity", "method": {"name": "r²SCAN", "program": "Our DFT code and BoltzTraP2 26.3.1", "known_error": "In our tests on 28 metals, its plasma frequencies missed the measured ones by 13% in the median and were mostly too high, most of all in the magnets Fe and FeSn, at 1.7 and 2.6 times the measured."}, "notes": ["BoltzTraP2 interpolated the bands from 408 irreducible k-points. The sums over the Fermi surface are at 300 K, without spin–orbit coupling. The plasma frequency is Drude's, unscreened. All electrons are taken to have one mean free path λ, which isn't calculated. Correlations that make electrons heavier are left out.", "The remaining notes are on the crystal's structure and ground state.", "Nd is calculated as trivalent, with its 4f electrons held in the core, so their moment and levels are left out. Its PAW file is pslibrary's, regenerated with an added f projector that was set by agreement with VASP."], "caution": "The crystal's structure or ground state is in some doubt; see the notes after the results.", "values": {"plasma_frequency_eV": 3.66, "rms_fermi_velocity_1e5_m_per_s": 4.79, "resistivity_times_mean_free_path_1e-16_ohm_m2": 20.4, "lowest_plasma_frequency_eV": 2.97, "highest_plasma_frequency_eV": 4.03, "resistivity_times_mean_free_path_along_best_axis_1e-16_ohm_m2": 16.6, "resistivity_times_mean_free_path_along_worst_axis_1e-16_ohm_m2": 27.7}, "structure": {"cell": {"a": 4.474, "b": 4.083, "c": 8.28, "beta": 102.24}, "sites": [["Nd", "2e", 0.0895, 0.25, 0.2016], ["Ru", "2e", 0.3812, 0.25, 0.6121], ["Si", "2e", 0.4628, 0.25, 0.9076], ["Si", "2e", 0.8317, 0.25, 0.5069]], "relaxed_in": "r²SCAN", "starting_structure": "a measured one from the Crystallography Open Database"}, "ground_state": {"method": "r²SCAN", "program": "our DFT code", "energy_above_hull_meV_per_atom": 0, "magnetic_order_without_4f_moments": "none"}, "notes_on_the_results": {"notes": ["The plasma frequency is 4.03 eV along b, 3.88 at 7° from the normal to the bc plane and 2.97 at 7° from c, with a root mean square of 3.66. On their own k-mesh, these sums have 0.41 states per eV and atom at the Fermi level.", "The resistivity times λ is 16.6 × 10⁻¹⁶ Ω m² along b, 19.6 at 9° from the normal to the bc plane and 27.7 at 9° from c, with a harmonic mean of 20.4.", "The remaining notes are on the crystal's structure and ground state.", "Learned potentials relaxed some other structures of this formula and put them higher, and DFT didn't calculate them, so one may still be lower."]}, "run_times": {"this_property": ["Our DFT code, r²SCAN single point with band energies, 3 runs (8 atoms, 320 k-points): from 8 s (bands at 155 k-points) to 15 s (bands at 408 k-points) on 16 vCPUs (AMD EPYC), summing to 36 s.", "BoltzTraP2, band interpolation and Boltzmann transport, 2 runs (8 atoms, 5 bands): 5 s (155 irreducible k-points) and 5 s (408 irreducible k-points) on 4 vCPUs (AMD EPYC).", "Together these used 10 vCPU-minutes."]}}